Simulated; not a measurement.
{"series": "Core levels after adsorption of the compounds MH4 on bare C54-TiSi₂(001)", "what_changes": "the central atom M", "about": "These values are gathered from the members' own records, and the series may have further members that aren't given here. A pair of members is compared in the methods that have both. The methods disagree on it if two put it in opposite orders, each by more than any stated margin, and it's otherwise too close to tell if one is within that margin. Signs are counted likewise. A percentage is null where the mean size is within the margin. Agreement between methods doesn't show that they're right.", "quantities": [{"quantity": "shift of the named atom's line from the free molecule's, in eV", "methods_and_checks": ["Plane-wave PAW DFT in VASP 6.6.1, as the difference of total energies with and without a core hole, corrected on a surface for the hole's periodic images. Each functional takes the same structure, which r²SCAN+rVV10 in our DFT code relaxed, mostly from a learned potential's proposal. Each element's binding energies are tied to one measured line, so the functionals' agreement on their size shows little, and it's their changes between members that test them. The runs have a frozen core, and on our test molecules r²SCAN's 2p shifts of Al, Si, P and S were on average 6 to 7% larger than all-electron PySCF's, by up to 0.6 eV, and some metals' were off by as large a share or more. A small shift whose initial- and final-state parts nearly cancel can be off by a larger one. A member with unlike atoms of an element gives the sort that its note names. Unless the quantity names an element, that atom can be of another element from one member to the next, as the one that binds comes first. Outside metals each face has its own zero, its vacuum level, so a change of binding energy between faces includes that of their potentials, and spectra wouldn't show it as it stands. Members can differ in their site and coverage, and their own records have the known errors."], "members": [{"member": "SiH4", "note": "2p3/2 of Si in SiH4, bonded to 4 H, and to Ti of the surface; counted from free SiH4's Si bonded to 4 H; its sort is unchecked against measurements", "r²SCAN": -3.42, "RPBE": -3.5, "PBEsol": -3.29}, {"member": "GeH4", "note": "3d5/2 of Ge in GeH4, bonded to 4 H, and to 2 Si and 2 Ti of the surface; counted from free GeH4's Ge bonded to 4 H; its own record has a doubt; its sort is unchecked against measurements", "r²SCAN": -3.2, "RPBE": -3.26, "PBEsol": -3.1}], "agreement": {"margin": 0.1, "all methods": {"on_each_member's_sign": {"agree": 2, "disagree": 0}, "on_each_pair's_order": {"agree": 1, "disagree": 0}}, "RPBE against r²SCAN": {"on_each_member's_sign": {"agree": 2, "disagree": 0}, "on_each_pair's_order": {"agree": 1, "disagree": 0}, "mean_difference": -0.07, "mean_absolute_difference_as_percent_of_the_mean_size": 2.1, "mean_absolute_difference_in_changes_between_members_as_percent_of_their_mean_size": 9.1}, "PBEsol against r²SCAN": {"on_each_member's_sign": {"agree": 2, "disagree": 0}, "on_each_pair's_order": {"agree": 1, "disagree": 0}, "mean_difference": 0.115, "mean_absolute_difference_as_percent_of_the_mean_size": 3.5, "mean_absolute_difference_in_changes_between_members_as_percent_of_their_mean_size": 13.6}}}, {"quantity": "shift from the substrate's own line, of a surface atom that the species has changed, in eV", "methods_and_checks": ["Plane-wave PAW DFT in VASP 6.6.1, as the difference of total energies with and without a core hole, corrected on a surface for the hole's periodic images. Each functional takes the same structure, which r²SCAN+rVV10 in our DFT code relaxed, mostly from a learned potential's proposal. Each element's binding energies are tied to one measured line, so the functionals' agreement on their size shows little, and it's their changes between members that test them. The runs have a frozen core, and on our test molecules r²SCAN's 2p shifts of Al, Si, P and S were on average 6 to 7% larger than all-electron PySCF's, by up to 0.6 eV, and some metals' were off by as large a share or more. A small shift whose initial- and final-state parts nearly cancel can be off by a larger one. A member with unlike atoms of an element gives the sort that its note names. Unless the quantity names an element, that atom can be of another element from one member to the next, as the one that binds comes first. Outside metals each face has its own zero, its vacuum level, so a change of binding energy between faces includes that of their potentials, and spectra wouldn't show it as it stands. Members can differ in their site and coverage, and their own records have the known errors."], "members": [{"member": "SiH4", "note": "2p3/2 of surface Ti bonded to H and 7 Si, and to Si of the species; its sort is unchecked against measurements", "r²SCAN": 0.54, "RPBE": 0.49, "PBEsol": 0.47}, {"member": "GeH4", "note": "2p3/2 of surface Ti bonded to H and 8 Si, and to Ge of the species; its own record has a doubt; its sort is unchecked against measurements", "r²SCAN": 0.62, "RPBE": 0.57, "PBEsol": 0.55}], "agreement": {"margin": 0.1, "all methods": {"on_each_member's_sign": {"agree": 2, "disagree": 0}, "on_each_pair's_order": {"agree": 0, "disagree": 0, "too_close_to_tell": 1}}, "RPBE against r²SCAN": {"on_each_member's_sign": {"agree": 2, "disagree": 0}, "on_each_pair's_order": {"agree": 0, "disagree": 0, "too_close_to_tell": 1}, "mean_difference": -0.05, "mean_absolute_difference_as_percent_of_the_mean_size": 8.6, "mean_absolute_difference_in_changes_between_members_as_percent_of_their_mean_size": null}, "PBEsol against r²SCAN": {"on_each_member's_sign": {"agree": 2, "disagree": 0}, "on_each_pair's_order": {"agree": 0, "disagree": 0, "too_close_to_tell": 1}, "mean_difference": -0.07, "mean_absolute_difference_as_percent_of_the_mean_size": 12.1, "mean_absolute_difference_in_changes_between_members_as_percent_of_their_mean_size": null}}}]}